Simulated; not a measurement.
{"material": "amorphous C₆₆H₃₄ at 1.743 g/cm³", "nominal_atomic_percent": {"C": 66.0, "H": 34.0}, "how_its_cells_were_made": "Learned potentials (NEPs) cooled 6 melts of about 130 atoms (starting temperature 4000 K) at 35 to 140 K/ps, at the stated density. Of several coolings of each, the amorphous one of lowest energy was annealed by the learned potential PET-MAD. The amorphous ones were 6 from NEP89. VASP, in r²SCAN+rVV10 without spin, then relaxed each glass's atoms at 0 K. Springs hindered gas molecules from forming while it was hot. The density is an input. So fast a quench leaves far more dangling bonds than a real film has, and the composition may really crystallise or unmix.", "remarks": ["Some of these results are doubtful; see the notes after them."], "cell": "Number 2 of 6. One cell's values scatter about the glass's.", "atoms_in_the_cell": {"C": 85, "H": 44}, "structure": {"method": "A learned potential's quench, last relaxed in r²SCAN+rVV10 by our DFT code.", "cubic_cell_side_angstrom": 10.049, "positions_angstrom": {"C": [[1.84, 1.53, 5.5], [1.37, 1.77, 7.87], [4.31, 2.14, 9.46], [7.53, 4.1, 5.15], [3.11, 0.99, 3.5], [8.29, 9.79, 5.96], [3.35, 7.93, 5.87], [9.67, 5.16, 2.0], [4.71, 8.65, 7.82], [7.27, 4.71, 1.42], [7.3, 0.83, 5.91], [2.97, 0.21, 7.18], [7.36, 5.21, 7.2], [5.95, 7.55, 4.5], [5.29, 3.35, 9.5], [0.21, 8.56, 6.54], [5.91, 7.32, 6.06], [7.55, 3.94, 0.36], [4.16, 1.94, 2.99], [4.92, 1.09, 8.41], [7.05, 1.67, 9.68], [6.51, 6.25, 3.83], [0.92, 0.65, 1.15], [6.7, 2.92, 4.63], [4.66, 8.01, 3.79], [7.35, 6.76, 9.12], [2.78, 0.62, 5.83], [2.3, 4.38, 4.82], [9.53, 7.49, 9.85], [2.01, 1.97, 4.08], [3.84, 8.81, 4.75], [7.93, 4.14, 6.6], [0.35, 6.55, 3.84], [7.84, 9.09, 9.7], [0.63, 5.7, 2.78], [3.23, 4.35, 9.55], [3.44, 0.05, 4.68], [1.98, 5.04, 9.39], [9.09, 3.4, 7.22], [0.66, 8.44, 5.29], [6.23, 0.7, 9.05], [6.31, 8.74, 1.95], [5.74, 8.34, 8.74], [7.91, 6.25, 3.23], [8.96, 6.98, 3.97], [1.28, 7.21, 4.74], [0.03, 6.32, 9.41], [9.26, 9.57, 6.86], [3.88, 8.4, 1.51], [2.69, 3.34, 4.07], [3.16, 5.51, 5.25], [0.96, 2.06, 6.49], [2.53, 6.85, 5.19], [1.73, 7.58, 0.26], [0.05, 9.66, 0.54], [9.33, 5.49, 8.59], [6.56, 5.97, 6.2], [8.77, 10.04, 0.15], [7.95, 5.75, 8.39], [3.9, 3.21, 3.3], [1.13, 4.08, 8.68], [4.93, 5.94, 8.65], [0.48, 8.36, 0.29], [6.6, 3.06, 9.77], [1.72, 2.81, 8.7], [8.27, 5.41, 2.2], [4.9, 8.77, 2.48], [8.28, 1.3, 0.18], [2.93, 2.85, 9.61], [6.61, 9.42, 9.13], [7.44, 1.62, 4.64], [6.72, 5.35, 5.02], [5.96, 6.99, 8.99], [1.43, 6.3, 9.7], [4.22, 6.21, 7.52], [4.23, 9.91, 7.79], [8.21, 7.76, 9.64], [9.92, 4.34, 8.1], [8.17, 1.28, 3.58], [2.91, 7.98, 0.89], [3.36, 5.25, 6.78], [9.97, 2.84, 6.17], [4.57, 4.63, 9.35], [2.11, 0.6, 8.14], [4.48, 7.52, 6.82]], "H": [[2.35, 0.36, 9.17], [6.23, 4.81, 1.7], [8.89, 2.06, 0.64], [6.67, 8.36, 4.37], [5.05, 1.62, 2.46], [1.66, 5.44, 2.55], [2.73, 0.36, 2.71], [0.52, 7.85, 7.31], [6.55, 7.8, 1.46], [5.14, 1.71, 7.52], [4.74, 9.82, 2.73], [9.8, 3.1, 5.13], [4.52, 4.06, 3.04], [0.77, 1.63, 0.69], [0.37, 9.2, 4.57], [5.79, 5.89, 3.09], [7.37, 1.49, 6.77], [4.44, 1.61, 0.36], [5.78, 2.85, 5.21], [8.58, 3.81, 0.08], [0.67, 0.75, 2.21], [1.09, 1.97, 3.49], [9.96, 4.44, 1.24], [8.69, 7.07, 5.03], [1.96, 0.37, 1.07], [6.27, 0.43, 5.92], [8.41, 4.18, 4.51], [7.04, 8.94, 2.73], [4.14, 5.49, 4.76], [4.1, 7.11, 3.53], [2.65, 8.48, 6.5], [8.76, 2.57, 7.88], [9.31, 0.07, 7.79], [3.73, 4.22, 6.92], [2.61, 2.63, 0.58], [6.58, 8.07, 6.5], [8.77, 0.38, 3.53], [1.37, 4.33, 5.35], [2.34, 5.25, 7.18], [6.4, 9.56, 1.26], [8.17, 1.91, 2.7], [6.43, 3.16, 3.6], [8.28, 9.14, 5.1], [8.91, 8.02, 3.6]]}}, "density": {"method": "It's an input.", "g_per_cm3": 1.74}, "pressure": {"method": "The static pressure at that density, in r²SCAN+rVV10 by our DFT code.", "known_error": "It was within 1.5 GPa of VASP's in 19 films. It depends on the quench, and isn't a prediction of a deposited film's stress.", "gpa": 3.4}, "thermal_conductivity": {"method": "Calculated by the harmonic theory of Allen and Feldman, in r²SCAN+rVV10 without spin, by our plane-wave PAW DFT code. That relaxed the cell's atoms again at its volume, to 0.003 eV/Å, and found its force constants by perturbation theory, at 500 eV and the k-point (¼, ¼, ¼). They were interpolated to 4×4×4 wavevectors. The long-ranged forces of the Born charges are left out in this cell, where the filled and empty levels at that k-point, which may be a defect's, lie within 0.5 eV, and the levels there are smeared by 0.05 eV. A mode's diffusivity sums its couplings to the others by the heat flux, and we gave that sum's delta function a Gaussian's standard deviation of 2.6 meV, which is four spacings of the lower half of the modes. The modes have Bose–Einstein statistics, and the structure is frozen at every temperature. Anharmonicity, the long free paths of sound waves, any electrons' heat and a film's interfaces are left out.", "known_error": "It failed its check, and can read far too low. For 17 films of silicon nitride, silicon and carbon at room temperature, it gave a median 0.7 of the measured value, and 0.4 to 1.0 for eight in ten. It told them apart no better than one constant does. Hydrogenated silicon came out at a third of the measured value, and a bulk diamond-like carbon at under a tenth. Three carbon films read 0.8 to 1.5 at room temperature, and 0.4 to 0.9 at 100 K.", "at_300_k_w_per_m_k": 1.05, "along_x_y_and_z_at_300_k_w_per_m_k": [1.23, 1.3, 0.622], "by_temperature_w_per_m_k": {"100 K": 0.354, "150 K": 0.562, "200 K": 0.75, "250 K": 0.912, "300 K": 1.05, "400 K": 1.25, "500 K": 1.39, "600 K": 1.49}}, "notes_on_the_results": {"remarks": ["The cells together hold free molecules, which a real film might lose: 1 C3H8."]}, "run_times": ["r²SCAN+rVV10 relaxation, perturbation theory and Allen–Feldman sums in our DFT code (129 atoms): 575 s on 16 vCPUs (AMD EPYC)."]}